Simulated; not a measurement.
{"formula": "TaFe4Ir", "space_group": "F-43m", "property": "relaxed structure and formation energy", "method": {"name": "r²SCAN", "program": "dft", "known_error": "On magnetic metals in our tests, it missed measured formation enthalpies by 0.08 eV per atom and volumes by 2% on average. Its competing phases and elements may have used any of our builds. Put on one zero, their energies agreed within 0.13 meV per atom in nine of ten, but about one magnetic run in fifty ended in another state."}, "notes": ["A learned potential took the relaxation's first steps, and DFT finished it. No distortion of lower symmetry was looked for, except any that an order of spins or orbitals brings, so the crystal may be unstable against one.", "The values with spin–orbit coupling rest on a further run, with no atom moved and the spins started along c. All the others leave it out.", "The hull is built from a list of measured and predicted phases of these elements, in the same method. Most of those were relaxed by a learned potential and then loosely by DFT, which in a few left the potential's cell as it was.", "In our tests the cohesive energies of 22 transition metals missed by 0.4 eV per atom on average, and a compound carries its elements' errors in proportion.", "The states at the Fermi level are averaged over about 0.1 eV.", "The formation energy is relative to bcc Ta, ferromagnetic bcc Fe and fcc Ir.", "Our list of phases has no other structure of this formula, so none was compared.", "r²SCAN puts the magnetic metals Cr, Fe and Co too low in energy beside many of their compounds, so one that has been made can seem unstable, most of all where that element is among its competing phases. In our tests, the formation energies of CoSb, Co₂P, Zr₂Co, HfCo₂, FeGe, FeSi and Cr₃Si lay about 0.1 to 0.2 eV per atom above measured ones, but those of Pt's alloys with Cr or Fe (CrPt₃, FePt, FePt₃ and Fe₃Pt) lay about as far below.", "r²SCAN can give a metal moments that are too large, or that the real one lacks, and can choose the wrong order."], "structure": {"cell": {"a": 6.765}, "sites": [["Ta", "4a", 0, 0, 0], ["Fe", "16e", 0.6249, 0.6249, 0.6249], ["Ir", "4c", 0.25, 0.25, 0.25]], "relaxed_in": "r²SCAN", "before_relaxation": {"source": "a calculated one from the Alexandria database", "space_group": "F-43m", "cell": {"a": 6.712}, "sites": [["Ta", "4a", 0, 0, 0], ["Fe", "16e", 0.6251, 0.6251, 0.6251], ["Ir", "4c", 0.25, 0.25, 0.25]]}}, "values": {"formation_energy_eV_per_atom": -0.155, "energy_above_hull_meV_per_atom": 63, "cohesive_energy_eV_per_atom": 5.78, "band_gap_eV": 0.0, "states_at_fermi_level_per_eV_per_atom": 1.06, "unenhanced_sommerfeld_coefficient_mJ_per_K2_per_mol_of_atoms": 2.5, "density_g_per_cm3": 12.8, "volume_Å3_per_atom": 12.9, "magnetic_order": "ferrimagnetic", "kind_of_order_is_decided_in_this_method": true, "net_moment_μB_per_formula_unit": 9.89, "formation_energy_with_spin_orbit_eV_per_atom": -0.161, "band_gap_with_spin_orbit_eV": 0.0, "states_at_fermi_level_with_spin_orbit_per_eV_per_atom": 1.03, "dimensions_of_bonding": 3, "is_polar": false, "nearest_neighbours_Å": {"Fe–Fe": 2.39, "Fe–Ir": 2.8, "Ta–Fe": 2.81}, "neighbours": {"Ta": "12 Fe at 2.81 Å and 4 Ir at 2.93 Å", "Fe": "6 Fe at 2.39 Å, 3 Ir at 2.80 Å and 3 Ta at 2.81 Å [icosahedron]", "Ir": "12 Fe at 2.80 Å and 4 Ta at 2.93 Å"}, "lowest_mixture_of_other_formulas": [{"formula": "Fe", "share_of_atoms": 0.667}, {"formula": "TaIr", "space_group": "Cmcm", "share_of_atoms": 0.333, "formation_energy_eV_per_atom": -0.652, "structure_is_by_analogy": true}], "energy_above_that_mixture_meV_per_atom": 63}, "notes_on_the_results": {"notes": ["The TaIr in the mixture lies 11 meV per atom below a measured form, which is in space group Pmma (COD 1523600).", "The relaxed crystal is itself among the listed phases, one from Alexandria."]}, "run_times": {"relaxation_and_ground_state": ["The learned potential PET-OMat, first guess at the structure, which DFT may not use (6 atoms): 12 s on 4 vCPUs (AMD EPYC).", "r²SCAN single point (6 atoms, 5×5×5 k-mesh, spin-polarised): 12 s on 4 vCPUs (AMD EPYC).", "r²SCAN relaxation (6 atoms, 8×8×8 k-mesh, spin-polarised, 6 steps): 21 s on 4 vCPUs (AMD EPYC).", "r²SCAN relaxation, 2 runs (spin-polarised): 17 s (12 atoms, 256 k-points, 6 steps) and 17 s (6 atoms, 8×8×8 k-mesh, 7 steps) on 16 vCPUs (AMD EPYC).", "r²SCAN single point, 10 runs: from 6 s (6 atoms, 8×8×8 k-mesh, light settings) to 29 s (12 atoms, 256 k-points, spin-polarised, light settings) on 4 vCPUs (AMD EPYC), summing to 3.0 min.", "r²SCAN single point (12 atoms, 784 k-points, spin-polarised): 16 s on 16 vCPUs (AMD EPYC).", "r²SCAN single point with band energies (6 atoms, 11×11×11 k-mesh, bands at 108 k-points, spin-polarised): 25 s on 4 vCPUs (AMD EPYC).", "r²SCAN single point with density of states (6 atoms, 6×6×6 k-mesh, 12×12×12 k-mesh for the density of states, spin-polarised): 15 s on 4 vCPUs (AMD EPYC).", "r²SCAN+SOC single point with density of states (6 atoms, 6×6×6 k-mesh, 12×12×12 k-mesh for the density of states): 18 s on 16 vCPUs (AMD EPYC).", "Together these used 36 vCPU-minutes."]}}